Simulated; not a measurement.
{"formula": "Ce2AtBr5", "space_group": "Pm", "property": "orbital make-up of the electronic states", "method": {"name": "r²SCAN+U (U = 1 eV on Ce), with Löwdin's projections of the states", "program": "dft", "known_error": "We haven't tested it with a U on an f shell, and without a U another choice of orbitals often changes a share by 10 to 60% of itself, and typically moves a centre by 0.1 eV, or by 0.3 for an early metal's d and 0.7 for a metal's p."}, "notes": ["The DFT code projects the states on free atoms' orbitals, made orthogonal by Löwdin's method, and our own script averages over energy, so counts and shares are approximate.", "A shell's centre is the mean energy of the middle 80% of its filled states, over all its element's atoms, and its marks are the means around their 10% and 90% points. Its count includes its share of the bonds, so a formally empty shell has one too.", "Energies are from the valence-band top, and states are counted down to −12 eV, or −17 for Ce 5d, At 6p and Br 4p. A shell may have gaps between its marks, so its centre is a mean and needn't be a level. Weight in a distant band can pull a mark far out, and the centre too.", "The U lowers the filled states of the shell that it acts on and raises the empty ones, so these figures depend on its size.", "The shares of the highest filled and the lowest empty state are means over any states that are degenerate with them. Those within 0.3 eV can differ, since a flatter band nearby can outweigh that state.", "Most metals' empty p shells aren't projected on, so their neighbours' counts and shares take in part of that weight.", "The d shell of Ce is wide enough to take in part of the neighbours' states, so its weight in the filled states can be too high.", "These states are calculated without spin–orbit coupling, which would split At 6p, Br 4p and Ce 4f.", "The remaining notes are on the crystal's structure and ground state.", "Nearly all the compounds of At from which the hull is built are copies of like elements' compounds, so a missing competing phase is likelier than usual.", "Spin–orbit coupling, left out unless a result names it, is strong in At. In our r²SCAN tests it raised four astatides' formation energies by 0.2 eV per At atom, lowered KAtF₄'s by as much, and narrowed the astatides' gaps by up to 0.9 eV.", "In our tests on UO₂, CeO₂ and CeF₃, the gap in r²SCAN+U was about 1 to 3 eV too narrow (against the measured gaps in Chen and Kaltsoyannis, J. Phys. Chem. C 126, 11426, 2022; Lukens et al., Chemical Science, 2023; and Itoh et al., Journal of Luminescence, 2009).", "With spin–orbit coupling a gap in r²SCAN+U is usually too narrow, so it needn't be nearer the real one than the gap without.", "r²SCAN+U can choose the wrong magnetic order, or give one to a crystal that really has none."], "caution": "The crystal's structure or ground state is in some doubt; see the notes after the results.", "values": {"filled_shells": {"Ce 5d": {"electrons_per_atom": 1.6, "centre_eV": null, "lower_mark_eV": null, "upper_mark_eV": -1.1}, "Ce 4f": {"electrons_per_atom": 1.2, "centre_eV": -0.35, "lower_mark_eV": -1.6, "upper_mark_eV": -0.1}, "At 6p": {"electrons_per_atom": 5.2, "centre_eV": -0.95, "lower_mark_eV": -2.6, "upper_mark_eV": -0.3}, "Br 4p": {"electrons_per_atom": 5.3, "centre_eV": -2.46, "lower_mark_eV": -3.7, "upper_mark_eV": -1.3}}, "shares_within_0.3_eV_of_the_valence_band_top_percent": {"Ce 4f": 80, "At 6p": 13, "Br 4p": 6, "Ce 5d": 1}, "shares_within_0.3_eV_of_the_conduction_band_bottom_percent": {"Ce 4f": 97, "Br 4p": 1, "Ce 5d": 1}, "shares_of_the_highest_filled_state_percent": {"Ce 4f": 61, "At 6p": 28, "Br 4p": 7, "Ce 5d": 3}, "shares_of_the_lowest_empty_state_percent": {"Ce 4f": 99}, "other_spins_edge_below_the_valence_band_top_eV": 0.27, "other_spins_edge_above_the_conduction_band_bottom_eV": 0.89, "top_and_bottom_have_opposite_spins": false}, "structure": {"cell": {"a": 8.249, "b": 4.288, "c": 8.563, "beta": 111.49}, "sites": [["Ce", "1a", 0, 0, 0], ["Ce", "1b", 0.3988, 0.5, 0.7233], ["At", "1a", 0.4298, 0, 0.4415], ["Br", "1a", 0.1204, 0, 0.6718], ["Br", "1a", 0.5991, 0, 0.9664], ["Br", "1b", 0.2754, 0.5, 0.0321], ["Br", "1b", 0.8008, 0.5, 0.7523], ["Br", "1b", 0.9634, 0.5, 0.2275]], "relaxed_in": "r²SCAN+U (U = 1 eV on Ce)", "starting_structure": "a guess, made by putting other elements into another crystal's structure, with its cell estimated from like compounds, by learned potentials and a fit to DFT's volumes"}, "ground_state": {"method": "r²SCAN+U", "program": "dft", "energy_above_hull_meV_per_atom": 9, "magnetic_order": "ferromagnetic", "kind_of_order_is_decided_in_this_method": false}, "notes_on_the_results": {"notes": ["Part of Ce 5d lies far down, among the s bands, which pull its lower mark down to −12.4 eV, and can pull its centre too, which comes out at −3.46 eV, so neither is given as a value.", "The remaining notes are on the crystal's structure and ground state.", "The crystal's relaxation moved far from the starting structure.", "The magnetic order is undecided, since the lowest states are too close to rank with confidence.", "The gap depends on the order: in r²SCAN+U and on the same k-points, another state, with opposed spins and no net moment, has a gap that is 0.13 eV wider.", "The electrons with a U may settle in several states, and this is the lowest that a search found in this cell."]}, "run_times": {"this_property": ["r²SCAN+U single point with density of states (8 atoms, 96 k-points, 728-point k-mesh for the density of states, spin-polarised): 5.4 min on 16 vCPUs (Intel Xeon)."]}}